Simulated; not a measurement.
{"formula": "Li4FeO(PO4)2", "space_group": "C2/m", "property": "electric field gradients and quadrupole couplings", "method": {"name": "r²SCAN+U (U = 2.5 eV on Fe)", "program": "dft", "known_error": "In our tests on 74 crystals, none a known magnet or with a U, 83 quadrupole couplings lay typically 10% from the measured ones, but small ones can be far off, and in four salts with nearly degenerate d orbitals Fe's Mössbauer splittings were mostly 1.6 to 3 times too large."}, "notes": ["The gradients are for atoms at rest. Vzz is the tensor's principal value of largest size. A coupling is the size of eQVzz/h, for the isotope's tabulated quadrupole moment Q (Stone, IAEA, INDC(NDS)-0833, 2021). A site's number counts its element's sites in the structure's order.", "The gradients are those of the magnetic state, whose order, uneven filling of the orbitals or slight distortion can give a site a gradient or an asymmetry that the structure's symmetry forbids. Where it makes a site's atoms differ, the largest is given. An NQR line leaves out the hyperfine field of that order, which would split it.", "The remaining notes are on the crystal's structure and ground state.", "r²SCAN+U can choose the wrong magnetic order, or give one to a crystal that really has none."], "caution": "Some of these results are doubtful; see the notes after them.", "values": {"sites": {"Li1": {"Vzz_1e21_V_per_m2": 0.2, "asymmetry": 0.31, "Vzz_axis": "at 82° to its shortest bond (to O)", "isotope": "7Li", "quadrupole_coupling_size_MHz": 0.189, "highest_NQR_line_MHz": 0.096}, "Li2": {"Vzz_1e21_V_per_m2": -0.07, "asymmetry": 0.16, "Vzz_axis": "at 15° to its shortest bond (to O)", "isotope": "7Li", "quadrupole_coupling_size_MHz": 0.065, "highest_NQR_line_MHz": 0.033}, "Li3": {"Vzz_1e21_V_per_m2": 0.08, "asymmetry": 0.92, "Vzz_axis": "along b", "isotope": "7Li", "quadrupole_coupling_size_MHz": 0.081, "highest_NQR_line_MHz": 0.046}, "Li4": {"Vzz_1e21_V_per_m2": -0.1, "asymmetry": 0.93, "Vzz_axis": "at 16° to its shortest bond (to O)", "isotope": "7Li", "quadrupole_coupling_size_MHz": 0.093, "highest_NQR_line_MHz": 0.053}, "Fe": {"Vzz_1e21_V_per_m2": 1.27, "asymmetry": 0.51}, "P1": {"Vzz_1e21_V_per_m2": -4.27, "asymmetry": 0.41}, "P2": {"Vzz_1e21_V_per_m2": -3.58, "asymmetry": 0.48}, "O1": {"Vzz_1e21_V_per_m2": 8.61, "asymmetry": 0.08, "isotope": "17O", "quadrupole_coupling_size_MHz": 5.33, "highest_NQR_line_MHz": 1.6}, "O2": {"Vzz_1e21_V_per_m2": 7.71, "asymmetry": 0.04, "isotope": "17O", "quadrupole_coupling_size_MHz": 4.77, "highest_NQR_line_MHz": 1.43}, "O3": {"Vzz_1e21_V_per_m2": 9.54, "asymmetry": 0.95, "isotope": "17O", "quadrupole_coupling_size_MHz": 5.91, "highest_NQR_line_MHz": 1.58}, "O4": {"Vzz_1e21_V_per_m2": 9.07, "asymmetry": 0.06, "isotope": "17O", "quadrupole_coupling_size_MHz": 5.62, "highest_NQR_line_MHz": 1.68}, "O5": {"Vzz_1e21_V_per_m2": 7.82, "asymmetry": 0.01, "isotope": "17O", "quadrupole_coupling_size_MHz": 4.84, "highest_NQR_line_MHz": 1.45}, "O6": {"Vzz_1e21_V_per_m2": 8.44, "asymmetry": 0.65, "isotope": "17O", "quadrupole_coupling_size_MHz": 5.23, "highest_NQR_line_MHz": 1.47}, "O7": {"Vzz_1e21_V_per_m2": 8.61, "asymmetry": 0.79, "isotope": "17O", "quadrupole_coupling_size_MHz": 5.33, "highest_NQR_line_MHz": 1.46}}}, "structure": {"cell": {"a": 14.255, "b": 6.642, "c": 6.962, "beta": 91.53}, "sites": [["Li", "4e", 0.25, 0.25, 0], ["Li", "4h", 0, 0.2406, 0.5], ["Li", "4i", 0.1018, 0, 0.7294], ["Li", "4i", 0.3712, 0, 0.7994], ["Fe", "4f", 0.25, 0.25, 0.5], ["P", "4i", 0.1235, 0, 0.2036], ["P", "4i", 0.399, 0, 0.2546], ["O", "4i", 0.0342, 0, 0.3174], ["O", "4i", 0.1207, 0, 0.9875], ["O", "4i", 0.2361, 0, 0.5976], ["O", "4i", 0.343, 0, 0.0648], ["O", "4i", 0.4952, 0, 0.7468], ["O", "8j", 0.1272, 0.3085, 0.6254], ["O", "8j", 0.1823, 0.1931, 0.259]], "relaxed_in": "r²SCAN+U (U = 2.5 eV on Fe)", "starting_structure": "a calculated one from the Materials Project"}, "ground_state": {"method": "r²SCAN+U", "program": "dft", "energy_above_hull_meV_per_atom": 69, "magnetic_order": "ferromagnetic", "kind_of_order_is_decided_in_this_method": false}, "notes_on_the_results": {"notes": ["At Fe, P1, P2, O1, O2, O3, O4, O5, O6 and O7, a coarser mesh of k-points may change the gradient by up to a quarter, or by 0.04 × 10²¹ V/m² where it is small.", "Where the asymmetry is near 1, Vzz's sign and axis say little.", "The remaining notes are on the crystal's structure and ground state.", "The magnetic order is undecided, since the lowest states are too close to rank with confidence.", "The electrons with a U may settle in several states, and this is the lowest that a search found in this cell.", "The crystal comes out as a metal with its U, which suits insulators: a U favours moments, and an order of charges or orbitals that would open a gap can be missed."]}, "run_times": {"this_property": ["r²SCAN+U single point with electric field gradients, 2 runs (32 atoms, spin-polarised): 73 s (162 k-points) and 78 s (320 k-points) on 16 vCPUs (Intel Xeon)."]}}